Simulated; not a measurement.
{"material": "P6₃/mmc Mg(10-10) on R-3c GaF₃(01-12)", "family": "metals on semiconductors and insulators", "design": {"substrate": "GaF3", "film": "Mg", "fit": 1}, "method": "One abrupt interface between two stoichiometric slabs in vacuum, at 0 K, with the film strained to the substrate. Indices are on the axes of each space group's standard setting. Each crystal was relaxed beforehand in r²SCAN+rVV10 in VASP. The learned potential PET-MAD ranked its faces and endings, and with D3 chose the arrangement, and but for magnetic metals and some other magnets set the film's thinning and inner displacements and each slab's far face, which DFT holds as they are. r²SCAN+rVV10 in our DFT code (PAW, 480 eV, dipole correction) relaxed up to 6 Å on each side of the interface, and the same atoms of each slab alone, for up to three pairs of endings. The values are those of the pair with the highest work of separation less the cost of its two cuts, which is the potential's less what the bare slabs gain in DFT. Band edges are those of the unstrained bulk crystals in HSE06, plus any spin–orbit shift from r²SCAN in VASP, lined up by the atoms' potentials in each slab's middle, and followed to the interface along any field there.", "check_against_measurements": {"summary": "The barriers were compared with published measurements on 249 pairs, whatever face was measured and with a pair's two barriers related by its measured gap, and were 0.45 eV off for electrons and 0.53 for holes (root mean square), with the largest misses on wide gaps. Their differences between two substrates under one metal beat predicting none, though for electrons only narrowly without the gaps of over 5 eV, but those between two metals on one substrate didn't: they were 0.44 eV off against 0.38, though 70% of those measured at 0.2 eV or more had the right sign. The works were compared with those of 62 pairs, mostly from liquid drops on ceramics or glass and then raised by 28% (the median by which the solid metals' calculated surface energies exceed their liquids' measured surface tensions), and were 0.76 J/m² too high on average, most of all on nitrides, SiC and diamond, and their differences were worse than predicting none (1.04 against 0.54 J/m²). The dipole is unchecked. Where two metals' barriers were calculated to differ by 0.65 eV or more, the measured difference was typically a third of that, so a ranking of metals is the calculation's, and may not hold in real contacts. The 25 electron barriers that were calculated at 0.6 eV or less, with 1.5 eV or more for holes, were 0.5 eV too low on average. About a fifth of the library was added after this comparison: most of its magnets, ordered alloys and semimetals, every crystal of over 24 atoms, and those with Pr, Nd or a noble gas. Eleven electron barriers with those metals, seven of them Cr's, were then 0.77 eV off, or 0.43 without Cr on BN, which was 2.2 eV too low. Three more were stopped unfinished.", "properties": {"electron barrier": {"bar": "missed, with an error in a change of substrate of 0.63 eV, against a bar of 0.40 and 1.31 for predicting no change", "least_change_taken_as_resolved": "0.65 eV"}, "hole barrier": {"bar": "missed, with an error in a change of substrate of 0.80 eV, against a bar of 0.40 and 1.71 for predicting no change", "least_change_taken_as_resolved": "0.8 eV"}}, "failed": {"a barrier's change between two metals on one substrate": "an error of 0.44 eV, against a bar of 0.40 and 0.38 for predicting no change", "work of separation": "an error in a change of 1.04 J/m², against a bar of 0.45 and 0.54 for predicting no change"}}, "known_limit": "Against measurements of liquid metals on crystals with a gap, this method's works of separation did worse than predicting no change. They are those of ideal, clean faces, and can be many times the measured ones, above all on diamond, SiC and nitrides. Our DFT code often warns that a k-mesh, which is shifted off Γ, lacks the crystal's symmetry. For 107 bulk crystals with that warning, the HSE06 gaps were within 0.1 eV of VASP's. Its effect on the slabs is untested.", "warnings": ["Nothing tests how far the two crystals would react in time, or whether this interface could be grown. Other faces, endings or oxygen contents can give very different values."], "caution": "Some of these results are doubtful; see the notes after them.", "substrate": {"formula": "GaF3", "space_group": "R-3c", "lattice_lengths_A": [4.829, 4.829, 13.186], "face": "(01-12)", "cells_in_the_ending": 1, "outer_planes_before_relaxing": "F, F₂ at 1.3 Å, Ga₂ at 1.8 Å, F₂ at 2.2 Å (the cut goes through a plane of F₂, and leaves it partly filled, with F)", "on_the_relaxed_bare_face": "each element's outermost atom lies at a depth of 0.0 Å for F and 1.6 Å for Ga", "hse06_gap_eV": 7.76, "r2scan_rvv10_gap_without_spin_orbit_coupling_eV": 6.19, "spin_orbit_coupling_included": true, "bare_ionisation_energy_eV": 13.28, "bare_electron_affinity_eV": 5.52}, "film": {"formula": "Mg", "space_group": "P6_3/mmc", "lattice_lengths_A": [3.142, 3.142, 5.236], "face": "(10-10)", "cells_in_the_ending": 1, "outer_planes_before_relaxing": "Mg, Mg at 0.9 Å, Mg at 2.7 Å", "note": "The lattice lengths are the unstrained crystal's, and the bare levels the strained film's.", "bare_work_function_eV": 3.65}, "fit": "3 cells of Mg(10-10) on 2 of GaF₃(01-12), with [0001] along [01-1-1], in 50.3 Å² and 126 atoms; the film is strained by +2.5% and −0.6% in the plane and −0.7% along its normal", "values": {"electron_barrier_eV": 0.2, "hole_barrier_eV": 7.56, "work_of_separation_J_per_m2": 1.82, "shortest_distance_across_A": 1.97, "interface_dipole_eV": -2.07}, "standard_errors": {"electron_barrier_eV": 0.2, "hole_barrier_eV": 0.2, "interface_dipole_eV": 0.2}, "definitions": {"electron_barrier_eV": "The substrate's conduction edge less the Fermi level.", "hole_barrier_eV": "The Fermi level less the substrate's valence edge.", "work_of_separation_J_per_m2": "The energy to part the interface into two relaxed slabs, with the film still strained.", "shortest_distance_across_A": "The shortest distance between an atom of the substrate and one of the film.", "interface_dipole_eV": "How far joining raises the film's levels against the substrate's, from where a common vacuum level puts them.", "standard_errors": "Rough allowances for tied endings, a field in a slab, charge in r²SCAN's bands or a semimetal's gap on the k-mesh. They aren't statistical, and leave out the method's own error."}, "search": ["the learned potential PET-MAD, with D3's dispersion, relaxed 32 placings, and has a work of separation of 2.07 J/m² for this one", "GaF₃ ends, before relaxing and in one cell of its face, in F, F₂ at 1.3 Å, Ga₂ at 1.8 Å, F₂ at 2.2 Å (the cut goes through a plane of F₂, and leaves it partly filled, with F)", "Mg ends, before relaxing and in one cell of its face, in Mg, Mg at 0.9 Å, Mg at 2.7 Å"], "other_endings": [], "bonding": "shortest distance across 1.97 Å (Mg–F, the film's atom first); contacts within 1.17 times their covalent radii and 0.7 Å of both atoms' shortest: Mg–F 21.9 per nm² at 1.97–2.25 Å", "structure": {"cell_A": [[0.0, 5.205, 0.0], [-9.658, 0.0, 0.0], [0.0, 0.0, 48.0]], "symbols": "F F F Ga Ga F F F F F F Ga Ga F F F F F F Ga Ga F F F F F F Ga Ga F F F F F F Ga Ga F F F F F F Ga Ga F F F F F F Ga Ga F F F F F F Ga Ga F F F F F F Ga Ga F F F F F F Ga Ga F F F F F F Ga Ga F F F F F F Ga Ga F F F Mg Mg Mg Mg Mg Mg Mg Mg Mg Mg Mg Mg Mg Mg Mg Mg Mg Mg Mg Mg Mg Mg Mg Mg Mg Mg Mg Mg Mg Mg", "substrate_atoms": 96, "positions_from_the_learned_potential_A": [[-3.03, 4.51, 7.2], [-0.79, 0.24, 8.47], [-1.34, 2.79, 8.42], [-2.37, 4.38, 8.81], [-4.83, 1.75, 9.14], [-3.86, 3.29, 9.42], [-3.27, 0.81, 9.41], [-0.72, 1.61, 10.83], [-1.8, 4.22, 10.67], [-3.31, 2.46, 12.04], [-3.94, 5.07, 12.03], [-4.82, 1.45, 12.55], [-2.4, 4.06, 12.48], [-1.54, 0.45, 12.99], [-0.88, 3.06, 12.99], [-3.07, 3.87, 14.28], [-4.17, 1.27, 14.28], [-0.88, 4.69, 15.56], [-1.54, 2.08, 15.56], [-2.41, 3.69, 16.04], [-4.83, 1.09, 16.04], [-3.95, 2.69, 16.52], [-3.29, 0.09, 16.52], [-0.66, 0.91, 17.81], [-1.76, 3.51, 17.81], [-3.29, 1.72, 19.1], [-3.95, 4.32, 19.1], [-4.83, 0.72, 19.58], [-2.41, 3.33, 19.58], [-1.54, 4.93, 20.06], [-0.88, 2.33, 20.06], [-3.07, 3.15, 21.34], [-4.17, 0.54, 21.34], [-0.88, 3.96, 22.63], [-1.54, 1.36, 22.63], [-2.43, 2.97, 23.05], [-4.83, 0.36, 23.05], [-3.92, 1.93, 23.61], [-3.33, 4.55, 23.62], [-0.61, 0.23, 24.94], [-1.74, 2.79, 24.81], [-2.87, 0.57, 26.23], [-4.21, 3.34, 25.87], [-4.53, 5.06, 26.48], [-2.44, 2.66, 26.55], [-0.03, 4.1, 28.25], [-0.22, 1.23, 27.5], [-2.54, 0.94, 29.0], [-7.86, 4.51, 7.2], [-5.62, 0.24, 8.47], [-6.17, 2.79, 8.42], [-7.2, 4.38, 8.81], [-0.0, 1.75, 9.14], [-8.69, 3.29, 9.42], [-8.1, 0.81, 9.41], [-5.55, 1.61, 10.83], [-6.63, 4.22, 10.67], [-8.14, 2.46, 12.04], [-8.77, 5.07, 12.03], [-9.65, 1.45, 12.55], [-7.23, 4.06, 12.48], [-6.37, 0.45, 12.99], [-5.71, 3.06, 12.99], [-7.9, 3.87, 14.28], [-9.0, 1.27, 14.28], [-5.71, 4.69, 15.56], [-6.37, 2.08, 15.56], [-7.24, 3.69, 16.04], [0.0, 1.09, 16.04], [-8.78, 2.69, 16.52], [-8.12, 0.09, 16.52], [-5.49, 0.91, 17.81], [-6.59, 3.51, 17.81], [-8.12, 1.72, 19.1], [-8.78, 4.32, 19.1], [0.0, 0.72, 19.58], [-7.24, 3.33, 19.58], [-6.37, 4.93, 20.06], [-5.71, 2.33, 20.06], [-7.9, 3.15, 21.34], [-9.0, 0.54, 21.34], [-5.71, 3.96, 22.63], [-6.37, 1.36, 22.63], [-7.26, 2.96, 23.07], [-9.66, 0.36, 23.05], [-8.76, 1.92, 23.61], [-8.16, 4.54, 23.63], [-5.44, 0.29, 24.96], [-6.63, 2.79, 24.88], [-7.7, 0.44, 26.27], [-9.05, 3.25, 25.94], [-9.37, 4.97, 26.47], [-7.29, 2.52, 26.66], [-4.78, 4.13, 28.22], [-4.97, 1.31, 27.58], [-7.3, 0.04, 29.05], [-8.91, 4.84, 40.8], [-7.3, 2.24, 40.09], [-7.3, 4.84, 38.14], [-5.69, 2.24, 37.34], [-8.91, 4.84, 35.47], [-7.3, 2.24, 34.6], [-7.3, 4.82, 32.76], [-5.6, 2.18, 31.79], [-8.92, 4.66, 30.06], [-7.28, 2.01, 29.32], [-2.47, 4.84, 40.8], [-0.86, 2.24, 40.09], [-0.86, 4.84, 38.14], [-8.91, 2.24, 37.34], [-2.47, 4.84, 35.47], [-0.86, 2.24, 34.6], [-0.82, 4.84, 32.8], [-9.01, 2.17, 31.77], [-2.47, 4.75, 30.34], [-1.0, 2.33, 28.91], [-5.69, 4.84, 40.8], [-4.08, 2.24, 40.09], [-4.08, 4.84, 38.14], [-2.47, 2.24, 37.34], [-5.69, 4.84, 35.47], [-4.08, 2.24, 34.6], [-4.12, 4.85, 32.8], [-2.47, 2.27, 31.97], [-5.68, 4.67, 30.04], [-4.01, 2.32, 28.98]], "relaxed_positions_A": [[-3.03, 4.51, 7.2], [-0.79, 0.24, 8.47], [-1.34, 2.79, 8.42], [-2.37, 4.38, 8.81], [-4.83, 1.75, 9.14], [-3.86, 3.29, 9.42], [-3.27, 0.81, 9.41], [-0.72, 1.61, 10.83], [-1.8, 4.22, 10.67], [-3.31, 2.46, 12.04], [-3.94, 5.07, 12.03], [-4.82, 1.45, 12.55], [-2.4, 4.06, 12.48], [-1.54, 0.45, 12.99], [-0.88, 3.06, 12.99], [-3.07, 3.87, 14.28], [-4.17, 1.27, 14.28], [-0.88, 4.69, 15.56], [-1.54, 2.08, 15.56], [-2.41, 3.69, 16.04], [-4.83, 1.09, 16.04], [-3.95, 2.69, 16.52], [-3.29, 0.09, 16.52], [-0.66, 0.91, 17.81], [-1.76, 3.51, 17.81], [-3.29, 1.72, 19.1], [-3.95, 4.32, 19.1], [-4.83, 0.72, 19.58], [-2.41, 3.33, 19.58], [-1.54, 4.93, 20.06], [-0.88, 2.33, 20.06], [-3.07, 3.15, 21.34], [-4.17, 0.54, 21.34], [-0.88, 3.96, 22.63], [-1.54, 1.36, 22.63], [-2.43, 2.96, 23.08], [-4.84, 0.36, 23.1], [-3.95, 1.95, 23.56], [-3.31, 4.57, 23.56], [-0.59, 0.22, 24.92], [-1.74, 2.79, 24.8], [-2.89, 0.67, 26.17], [-4.16, 3.42, 25.86], [-4.5, 5.09, 26.55], [-2.4, 2.69, 26.6], [0.02, 4.17, 28.24], [-0.35, 1.31, 27.41], [-2.59, 0.89, 28.95], [-7.86, 4.51, 7.2], [-5.62, 0.24, 8.47], [-6.17, 2.79, 8.42], [-7.2, 4.38, 8.81], [-0.0, 1.75, 9.14], [-8.69, 3.29, 9.42], [-8.1, 0.81, 9.41], [-5.55, 1.61, 10.83], [-6.63, 4.22, 10.67], [-8.14, 2.46, 12.04], [-8.77, 5.07, 12.03], [-9.65, 1.45, 12.55], [-7.23, 4.06, 12.48], [-6.37, 0.45, 12.99], [-5.71, 3.06, 12.99], [-7.9, 3.87, 14.28], [-9.0, 1.27, 14.28], [-5.71, 4.69, 15.56], [-6.37, 2.08, 15.56], [-7.24, 3.69, 16.04], [0.0, 1.09, 16.04], [-8.78, 2.69, 16.52], [-8.12, 0.09, 16.52], [-5.49, 0.91, 17.81], [-6.59, 3.51, 17.81], [-8.12, 1.72, 19.1], [-8.78, 4.32, 19.1], [0.0, 0.72, 19.58], [-7.24, 3.33, 19.58], [-6.37, 4.93, 20.06], [-5.71, 2.33, 20.06], [-7.9, 3.15, 21.34], [-9.0, 0.54, 21.34], [-5.71, 3.96, 22.63], [-6.37, 1.36, 22.63], [-7.25, 2.96, 23.11], [-9.67, 0.36, 23.09], [-8.77, 1.94, 23.56], [-8.13, 4.57, 23.57], [-5.41, 0.29, 24.96], [-6.64, 2.78, 24.88], [-7.77, 0.54, 26.24], [-9.01, 3.33, 25.89], [-9.42, 5.0, 26.54], [-7.31, 2.54, 26.7], [-4.8, 4.19, 28.22], [-4.97, 1.39, 27.53], [-7.29, 0.04, 29.08], [-8.93, 4.82, 41.0], [-7.32, 2.22, 40.29], [-7.32, 4.82, 38.34], [-5.71, 2.22, 37.55], [-8.93, 4.82, 35.67], [-7.32, 2.22, 34.8], [-7.32, 4.79, 32.89], [-5.65, 2.17, 31.92], [-8.93, 4.67, 30.14], [-7.3, 1.99, 29.43], [-2.49, 4.82, 41.0], [-0.88, 2.22, 40.29], [-0.88, 4.82, 38.34], [-8.93, 2.22, 37.55], [-2.49, 4.82, 35.67], [-0.88, 2.22, 34.8], [-0.86, 4.82, 32.93], [-9.01, 2.16, 31.9], [-2.48, 4.73, 30.37], [-0.98, 2.23, 29.08], [-5.71, 4.82, 41.0], [-4.1, 2.22, 40.29], [-4.1, 4.82, 38.34], [-2.49, 2.22, 37.55], [-5.71, 4.82, 35.67], [-4.1, 2.22, 34.8], [-4.12, 4.82, 32.92], [-2.49, 2.24, 32.05], [-5.69, 4.66, 30.14], [-4.08, 2.26, 29.14]], "largest_force_eV_per_A": 0.016}, "notes_on_the_results": {"warnings": ["GaF₃'s bare levels, and so the dipole, are those of its partly filled plane, and may be far from a real surface's. So may the line-up, where the crystals hardly bond.", "The Fermi level has reached r²SCAN's own conduction band, whose carriers hold it back, so the barriers are less sure. The edges are read just behind the relaxed atoms.", "The joined cell has rearranged, moving an atom of F in GaF₃ by 2.0 Å, and another search could end elsewhere.", "The crystals have begun to react or mix, and the values include that. These atoms have lost at least half of their shortest bonds to their own crystal, and are bonded to the other: 6 F of GaF₃ (from Ga to Mg).", "The calculated cell of GaF₃ differs in shape from its measured one by over 5%, so the fit and the strains may not be the real crystal's."]}, "run_times": ["structure search with the learned potential PET-MAD and D3 (126 atoms): 415 s on 16 vCPUs (AMD EPYC).", "r²SCAN+rVV10 potentials and edges of a bulk crystal in our DFT code (8 atoms): 7 s on 16 vCPUs (AMD EPYC).", "HSE06 band edges of a bulk crystal in our DFT code (8 atoms): 15 s on 16 vCPUs (Intel Xeon).", "r²SCAN+rVV10 relaxation of a slab in our DFT code, 3 runs (30 to 126 atoms): 25 to 310 s each on 16 vCPUs (AMD EPYC).", "r²SCAN+rVV10 single point of a slab in our DFT code, 3 runs (30 to 126 atoms): 19 to 217 s each on 16 vCPUs (AMD EPYC, Intel Xeon)."]}